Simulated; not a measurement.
{"formula": "WO3", "space_group": "Pnma", "property": "infrared spectrum", "method": {"name": "r²SCAN, from the harmonic vibrations at Γ and the Born charges", "program": "dft", "known_error": "In our tests of r²SCAN on 200 measured infrared and Raman lines of 41 crystals, half of the frequencies were within 1.6% and nine in ten within 7%, soft ones worst, but no intensity was compared with a measurement."}, "notes": ["By symmetry, the optical modes are 5Ag + 4B1g + 5B2g + 4B3g, seen in Raman spectra alone; 7B1u + 6B2u + 7B3u, seen in infrared spectra alone; and 7Au, seen in neither.", "Only a few kinds of bond are examined in naming a mode's motion, so it may also stretch others.", "The lines are at their harmonic, transverse frequencies, and a negative one is imaginary. Stability away from Γ wasn't calculated. Intensities are areas, averaged over directions and for a mole of the formula as it's written. A relative one has the largest as 100, and is null where symmetry forbids the line. Brackets give the direction of the field that is absorbed. Only the main shares of the kinetic energy are given.", "The values leave out spin–orbit coupling.", "The remaining notes are on the crystal's structure and ground state.", "The gap in r²SCAN is typically 20 to 30% too narrow, by our tests.", "With spin–orbit coupling a gap in r²SCAN is usually too narrow, so it needn't be nearer the real one than the gap without."], "caution": "The crystal's structure or ground state is in some doubt; see the notes after the results.", "values": {"infrared_active_lines": 20, "strongest_line_cm-1": null, "as_calculated_for_the_unstable_structure": {"strongest_line_cm-1": null, "its_intensity_km_per_mol": null, "total_intensity_km_per_mol": 18309, "highest_polar_longitudinal_frequency_cm-1": 913, "lines": [{"frequency_cm-1": -284, "symmetry": "B3u (∥ a)", "relative_intensity": 100, "raman_active": false, "kinetic_energy": "O 78%, W 22%", "motion": "stretches W–O"}, {"frequency_cm-1": -274, "symmetry": "B2u (∥ b)", "relative_intensity": 93, "raman_active": false, "kinetic_energy": "O 75%, W 25%", "motion": "stretches W–O"}, {"frequency_cm-1": -272, "symmetry": "B1u (∥ c)", "relative_intensity": 91, "raman_active": false, "kinetic_energy": "O 72%, W 28%", "motion": "stretches W–O"}, {"frequency_cm-1": -198, "symmetry": "B2u (∥ b)", "relative_intensity": 0, "raman_active": false, "kinetic_energy": "W 55%, O 45%", "motion": "stretches W–O"}, {"frequency_cm-1": -188, "symmetry": "Au", "relative_intensity": null, "raman_active": false, "kinetic_energy": "W 60%, O 40%"}, {"frequency_cm-1": -131, "symmetry": "Au", "relative_intensity": null, "raman_active": false, "kinetic_energy": "W 99%"}, {"frequency_cm-1": 92, "symmetry": "B2u (∥ b)", "relative_intensity": 0, "raman_active": false, "kinetic_energy": "W 51%, O 49%"}, {"frequency_cm-1": 98, "symmetry": "Au", "relative_intensity": null, "raman_active": false, "kinetic_energy": "O 53%, W 47%"}, {"frequency_cm-1": 100, "symmetry": "Ag", "relative_intensity": null, "raman_active": true, "kinetic_energy": "O 100%"}, {"frequency_cm-1": 105, "symmetry": "B2g", "relative_intensity": null, "raman_active": true, "kinetic_energy": "O 100%"}, {"frequency_cm-1": 132, "symmetry": "B1g", "relative_intensity": null, "raman_active": true, "kinetic_energy": "O 100%"}, {"frequency_cm-1": 204, "symmetry": "B1u (∥ c)", "relative_intensity": 0, "raman_active": false, "kinetic_energy": "O 53%, W 47%"}, {"frequency_cm-1": 207, "symmetry": "B3u (∥ a)", "relative_intensity": 0, "raman_active": false, "kinetic_energy": "O 51%, W 49%"}, {"frequency_cm-1": 210, "symmetry": "Ag", "relative_intensity": null, "raman_active": true, "kinetic_energy": "O 100%"}, {"frequency_cm-1": 223, "symmetry": "B3u (∥ a)", "relative_intensity": 0, "raman_active": false, "kinetic_energy": "O 51%, W 49%"}, {"frequency_cm-1": 228, "symmetry": "Au", "relative_intensity": null, "raman_active": false, "kinetic_energy": "O 74%, W 26%"}, {"frequency_cm-1": 243, "symmetry": "B1u (∥ c)", "relative_intensity": 1, "raman_active": false, "kinetic_energy": "O 77%, W 23%"}, {"frequency_cm-1": 276, "symmetry": "B3u (∥ a)", "relative_intensity": 0, "raman_active": false, "kinetic_energy": "O 71%, W 29%"}, {"frequency_cm-1": 310, "symmetry": "B1u (∥ c)", "relative_intensity": 1, "raman_active": false, "kinetic_energy": "O 89%"}, {"frequency_cm-1": 319, "symmetry": "B2u (∥ b)", "relative_intensity": 5, "raman_active": false, "kinetic_energy": "W 88%"}, {"frequency_cm-1": 335, "symmetry": "Ag", "relative_intensity": null, "raman_active": true, "kinetic_energy": "O 100%"}, {"frequency_cm-1": 335, "symmetry": "Au", "relative_intensity": null, "raman_active": false, "kinetic_energy": "W 67%, O 33%"}, {"frequency_cm-1": 337, "symmetry": "B1u (∥ c)", "relative_intensity": 4, "raman_active": false, "kinetic_energy": "W 59%, O 41%"}, {"frequency_cm-1": 344, "symmetry": "B3g", "relative_intensity": null, "raman_active": true, "kinetic_energy": "O 100%"}, {"frequency_cm-1": 351, "symmetry": "B1g", "relative_intensity": null, "raman_active": true, "kinetic_energy": "O 100%"}, {"frequency_cm-1": 362, "symmetry": "B2g", "relative_intensity": null, "raman_active": true, "kinetic_energy": "O 100%"}, {"frequency_cm-1": 377, "symmetry": "B1u (∥ c)", "relative_intensity": 0, "raman_active": false, "kinetic_energy": "W 51%, O 49%"}, {"frequency_cm-1": 406, "symmetry": "B3u (∥ a)", "relative_intensity": 0, "raman_active": false, "kinetic_energy": "O 65%, W 35%"}, {"frequency_cm-1": 438, "symmetry": "B3u (∥ a)", "relative_intensity": 0, "raman_active": false, "kinetic_energy": "O 65%, W 35%"}, {"frequency_cm-1": 448, "symmetry": "B2g", "relative_intensity": null, "raman_active": true, "kinetic_energy": "O 100%"}, {"frequency_cm-1": 456, "symmetry": "B3g", "relative_intensity": null, "raman_active": true, "kinetic_energy": "O 100%"}, {"frequency_cm-1": 462, "symmetry": "Ag", "relative_intensity": null, "raman_active": true, "kinetic_energy": "O 100%"}, {"frequency_cm-1": 464, "symmetry": "B2g", "relative_intensity": null, "raman_active": true, "kinetic_energy": "O 100%"}, {"frequency_cm-1": 467, "symmetry": "Au", "relative_intensity": null, "raman_active": false, "kinetic_energy": "O 99%", "motion": "stretches W–O"}, {"frequency_cm-1": 528, "symmetry": "B2u (∥ b)", "relative_intensity": 0, "raman_active": false, "kinetic_energy": "O 100%", "motion": "stretches W–O"}, {"frequency_cm-1": 534, "symmetry": "B1g", "relative_intensity": null, "raman_active": true, "kinetic_energy": "O 100%", "motion": "stretches W–O"}, {"frequency_cm-1": 538, "symmetry": "Au", "relative_intensity": null, "raman_active": false, "kinetic_energy": "O 100%", "motion": "stretches W–O"}, {"frequency_cm-1": 550, "symmetry": "B3g", "relative_intensity": null, "raman_active": true, "kinetic_energy": "O 100%", "motion": "stretches W–O"}, {"frequency_cm-1": 565, "symmetry": "B3u (∥ a)", "relative_intensity": 39, "raman_active": false, "kinetic_energy": "O 100%", "motion": "stretches W–O"}, {"frequency_cm-1": 568, "symmetry": "B2u (∥ b)", "relative_intensity": 36, "raman_active": false, "kinetic_energy": "O 99%", "motion": "stretches W–O"}, {"frequency_cm-1": 572, "symmetry": "B1u (∥ c)", "relative_intensity": 36, "raman_active": false, "kinetic_energy": "O 99%", "motion": "stretches W–O"}, {"frequency_cm-1": 614, "symmetry": "Ag", "relative_intensity": null, "raman_active": true, "kinetic_energy": "O 100%", "motion": "stretches W–O"}, {"frequency_cm-1": 975, "symmetry": "B1g", "relative_intensity": null, "raman_active": true, "kinetic_energy": "O 100%", "motion": "stretches W–O"}, {"frequency_cm-1": 1025, "symmetry": "B2g", "relative_intensity": null, "raman_active": true, "kinetic_energy": "O 100%", "motion": "stretches W–O"}, {"frequency_cm-1": 1063, "symmetry": "B3g", "relative_intensity": null, "raman_active": true, "kinetic_energy": "O 100%", "motion": "stretches W–O"}]}}, "structure": {"cell": {"a": 5.334, "b": 7.464, "c": 5.241}, "sites": [["W", "4a", 0, 0, 0], ["O", "4c", 0.0076, 0.25, 0.0678], ["O", "8d", 0.2207, 0.0341, 0.7195]], "relaxed_in": "r²SCAN", "starting_structure": "a calculated one from the Materials Project"}, "ground_state": {"method": "r²SCAN", "program": "dft", "energy_above_hull_meV_per_atom": 40, "magnetic_order": "none"}, "notes_on_the_results": {"notes": ["The mode at 284i cm⁻¹ would give the strongest line if its frequency were real. The second strongest line, at 274i cm⁻¹, is 93% as strong as the strongest, so a small error could make them change places. No line or strength counts as a value, since the structure is unstable.", "The Born charges, as means over directions and each element's atoms, are 12.29 for W and −4.10 for O. A line's dipole needn't follow from the mean Born charges, since their principal values run from −9.04 to −1.61 for O.", "An imaginary frequency means that in r²SCAN the crystal would distort along that vibration. Moving the atoms along the vibration at 284i cm⁻¹ would lower the space group to Pmc2_1.", "The remaining notes are on the crystal's structure and ground state.", "The crystal lies 40 meV per atom above another structure of this formula, a measured one (COD 2106293) in space group P-1."]}, "run_times": {"this_property": ["r²SCAN DFPT Γ-point phonons, permittivity and Born charges with their ground state (16 atoms, 120 k-points, further k-points of its own for the field's response): 70 s on 16 vCPUs (AMD EPYC)."]}}